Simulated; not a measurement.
{"property": "capture of carriers at a defect's level", "host": "β-Si₃N₄", "formula": "Si3N4", "space_group": "P6_3/m", "defect": "a vacancy of N next to an interstitial H", "symbol": "v_N–H_i", "level": "(+1/0)", "lies_on": "site 1 of N's 2 kinds (3 Si at a mean 1.73 Å in the crystal)", "method": "Every value is calculated by DFT, and not measured, in our plane-wave PAW DFT code. Each is under its method's name: the screened hybrid HSE06; DD-r²SCAN, which is r²SCAN with a share of 1/ε∞ = 0.248 of unscreened exact exchange; the middle-range hybrid HISS; or plain r²SCAN, whose gap is too narrow. The cell has 168 sites, on r²SCAN's lattice, with one mean-value k-point and smooth cutoffs centred on 480 eV (HSE06 and HISS) and 510 eV (DD-r²SCAN and r²SCAN). Each charge's start came from a search of many sites, shapes and spins in r²SCAN and HSE06, on an earlier build. HSE06 relaxed those starts. To find two states that a downhill path joins, one charge's structure is then given the other charge and relaxed. Each method relaxed both states at those spins, and followed each along the line through the minima, with closed shells kept unpolarised. Lower electronic states were searched for at both minima's structures, and not at the other points. The points take a looser SCF tolerance than the default, which moved a test's energy by under 0.2 meV. Where the carrier leaves its orbital on the defect, the difference of the two curves is extended as a straight line. Levels have Kumagai and Oba's correction (Phys. Rev. B 89, 195205), and count from that method's own band edges. The ions beyond the cell are added, as a second vibration that a point charge displaces, to the relaxation energies, Huang–Rhys factors, light, barriers and cross-sections. Cross-sections follow Alkauskas, Yan and Van de Walle (Phys. Rev. B 90, 075202), on each method's anharmonic curves. All take HSE06's electron–phonon coupling with the bands within 26 meV of the edge, uncorrected for the cell's charge, and a point charge's Sommerfeld factor at HSE06's harmonic mean mass. That analysis is by our own code. There is no spin–orbit coupling, dispersion term, vibrational entropy or narrowing of the gap by vibrations.", "lab_check": {"result": "This kind missed most of the marks that were set before it was compared with measurements. Only its levels passed. The figures are HSE06's, mostly for Si, Ge and GaN, and no gate oxide or silicon nitride was checked.", "levels": "Passed in HSE06 and DD-r²SCAN, and missed in the other two. 55 of 57 were found, and missed by 0.13 eV on average (10% of the gap), and by up to 0.67. DD-r²SCAN's missed by 0.13, HISS's by 0.18 and r²SCAN's by 0.28. Differences within a host missed by 0.14 eV, which is 90% of their mean size, though those over 0.2 eV had the right sign in 93% of pairs. The only three in oxides (Ga₂O₃ and ZnO) were all about 0.4 eV too shallow (34 to 71% of their depth). HSE06's gaps of GaN and AlN are 8% too narrow, and the other hybrids' 5 to 16% too wide. Oxides' gaps may be further off.", "relaxation_energies": "Missed. 20 were too large by 0.17 eV on average (53% of the measured mean), as an offset and not a factor, and the other hybrids' were larger still. In GaN about 0.07 eV of that comes from how the measured ones are defined. Changes within a host were good to 28%, and those over 0.1 eV had the right sign in 96% of pairs. Ten phonon energies were 37% too low, largely as they leave out the ions beyond the cell.", "light": "Missed. All 16 energies were too low, by 0.45 eV on average (17%; DD-r²SCAN's missed by 12% and HISS's by 11%) and by up to 1.3 in ZnO, though changes over 0.2 eV within a host all had the right sign. Ten widths in GaN were within 11% on average, but their order was unreliable.", "cross_sections": "Missed badly. 30 of 44 got a value. The 16 that release under three times their relaxation energy were off by a median factor of 10, and by up to 10⁵. The other 14 were off by a median factor of about 6,000, and by up to 10¹⁰ or more, nearly all too low, as were all 7 at attractive centres.", "barriers": "Missed. The cross-sections' own had a value for only 11, which missed by 0.02 eV on average, or as much as their size. Of the 16 classical barriers on the curves, 8 were under 0.1 eV, and the rest were 0.12 to 2.3 eV. So a high barrier or a small cross-section here doesn't show that the real capture is slow."}, "known_error": "A random sample, of 69 levels of 25 defects, was repeated in HSE06 in a cell about twice as large, at one k-point. In gaps over 2 eV the levels moved by 0.3% of the gap on average, the relaxation energies by 1.5% of their mean and the barriers by 5% of theirs. In narrower gaps those were 1.3%, 7% and 27%, the last mostly in a few cases. Cross-sections typically moved under twofold, but at worst by over 10⁵ (in Ge). By the later, fuller set of those repeats, about one in nine distances between the minima, and one in seven Huang–Rhys factors, moved by 10% or more. Searching 26 crossings in all coordinates changed their barriers by about 20% of their mean, and lowered 5 by over 0.1 eV. In a small cell, VASP's HSE06 repeated 172 sums of the two relaxation energies to 0.3% of their mean in the wider gaps, and to 0.5% in the narrower. In one more it ended in another electronic state, and was 55% higher. A barrier that rests on an extended curve is rough. Searching 61 defects again, with three times the random moves, found a lower state at 7 of their 183 stable charges (4%).", "definitions": "Q is the mass-weighted distance along the straight line from the higher charge's minimum (x = 0) to the lower's (x = 1). A charge's relaxation energy is its energy at the other's structure above its own minimum. Its phonon energy is from the cell's curvature along Q about that minimum, and its Huang–Rhys factor counts the phonons in its relaxation. A barrier on the curves is the least classical energy at which the two states meet, with the carrier at its band's edge. Tunnelling or a crossing off the line can make a real activation energy far lower, and a repulsive centre's field adds to it. Marcus's is (released − λ)²/4λ, for the mean relaxation energy λ, where the two are within twofold. A capture is inverted if it releases more than the final charge's relaxation energy. Light's energies are vertical ones, between the level and that band's edge. They're given where they lie in the gap and both charges keep the carrier on the defect, and don't show that it glows. A width is at half height, for a Gaussian. It takes one vibration along the line for all those in the cell, and so is narrower than they would give wherever soft and stiff ones both take part. A cross-section is for direct capture by many phonons alone, into one final structure, and is the coefficient over √(3kT/m), with the density-of-states mass. It leaves out capture through excited or hydrogen-like states, other vibrations, Auger capture and light, so a real one can be far larger. The carrier is taken to be in its band, though many oxides trap holes by themselves. A host's atom between the sites, with an empty site beside it, has sometimes just swung aside by about 1 Å, with its bonds whole. A small v is a vacancy.", "notes_with_values_in_HSE06_unless_they_name_another_method": ["Some of these results are doubtful; see the notes after them."], "band_gap_eV": {"HSE06": 5.77, "DD-r²SCAN": 6.95, "HISS": 6.62, "r²SCAN": 4.99}, "level_above_valence_band_eV": {"HSE06": 1.78, "DD-r²SCAN": 2.45, "HISS": 2.33, "r²SCAN": 1.28}, "distance_between_the_minima_u½Å": {"HSE06": 2.63, "DD-r²SCAN": 2.71, "HISS": 2.74, "r²SCAN": 2.64}, "longest_move_of_an_atom_Å": {"HSE06": 0.28, "DD-r²SCAN": 0.3, "HISS": 0.3, "r²SCAN": 0.28}, "part_of_each_relaxation_energy_from_ions_beyond_the_cell_eV": 0.21, "states": [{"charge": 1, "net_spin_μB": 1, "structure_in_HSE06": "One H lies between the sites, with 1 Si at 1.54 Å. A 3-fold site of N is empty, 0.45 Å from the H.", "relaxation_energy_eV": {"HSE06": 1.35, "DD-r²SCAN": 1.48, "HISS": 1.54, "r²SCAN": 1.27}, "phonon_energy_meV": {"HSE06": 35, "DD-r²SCAN": 36, "HISS": 36, "r²SCAN": 35}, "Huang_Rhys_factor": {"HSE06": 34.0, "DD-r²SCAN": 37.0, "HISS": 38.0, "r²SCAN": 32.0}}, {"charge": 0, "net_spin_μB": 0, "structure_in_HSE06": "One H lies between the sites, with 1 Si at 1.42 Å. A 3-fold site of N is empty, 0.70 Å from the H.", "relaxation_energy_eV": {"HSE06": 1.53, "DD-r²SCAN": 1.61, "HISS": 1.66, "r²SCAN": 1.49}, "phonon_energy_meV": {"HSE06": 47, "DD-r²SCAN": 47, "HISS": 48, "r²SCAN": 47}, "Huang_Rhys_factor": {"HSE06": 30.0, "DD-r²SCAN": 31.0, "HISS": 32.0, "r²SCAN": 29.0}}], "electron_capture": {"reaction": "v_N–H_i(+1) + e⁻ → v_N–H_i(0)", "centre": "attractive", "energy_released_eV": {"HSE06": 3.99, "DD-r²SCAN": 4.5, "HISS": 4.3, "r²SCAN": 3.71}, "barrier_rests_on_an_extended_curve_in": "HSE06, DD-r²SCAN and r²SCAN", "Marcus's_barrier_eV": {"HSE06": 1.12, "DD-r²SCAN": 1.42, "HISS": 1.13, "r²SCAN": 0.98}, "emitted_light_eV": {"HSE06": 2.46, "DD-r²SCAN": 2.9, "HISS": 2.64, "r²SCAN": 2.22}, "its_width_at_0_K_eV": {"HSE06": 0.63, "DD-r²SCAN": 0.63, "HISS": 0.64, "r²SCAN": 0.62}, "absorbed_light_that_frees_the_carrier_eV": {"HSE06": 5.34, "DD-r²SCAN": 5.99, "HISS": 5.84, "r²SCAN": 4.99}, "doubts_on_the_cross_section": "An attractive centre often captures much faster through its hydrogen-like states.", "direct_multiphonon_cross_section_at_300_K_cm²": {"HSE06": "under 1e-24", "DD-r²SCAN": "under 1e-24", "HISS": "under 1e-24", "r²SCAN": 1.3e-23}, "in_HSE06": {"coupling_eV_per_u½Å": 0.0038, "coupling_taken_at": "v_N–H_i(0)", "Sommerfeld_factor_at_300_K": 14.0}}, "hole_capture": {"reaction": "v_N–H_i(0) + h⁺ → v_N–H_i(+1)", "centre": "neutral", "energy_released_eV": {"HSE06": 1.78, "DD-r²SCAN": 2.45, "HISS": 2.33, "r²SCAN": 1.28}, "barrier_on_the_curves_eV": {"HSE06": 0.05, "r²SCAN": 0.0}, "Marcus's_barrier_eV": {"HSE06": 0.02, "DD-r²SCAN": 0.13, "HISS": 0.08, "r²SCAN": 0.0}, "emitted_light_eV": {"HSE06": 0.42, "DD-r²SCAN": 0.97, "HISS": 0.78}, "its_width_at_0_K_eV": {"DD-r²SCAN": 0.63}, "absorbed_light_that_frees_the_carrier_eV": {"HSE06": 3.31, "DD-r²SCAN": 4.05, "HISS": 3.99, "r²SCAN": 2.77}, "direct_multiphonon_cross_section_at_300_K_cm²": {"HSE06": 9.6e-18, "DD-r²SCAN": 2.9e-19, "HISS": 1.5e-18, "r²SCAN": 2.8e-17}, "its_range_among_the_hybrids_in_decades": 1.5, "in_HSE06": {"coupling_eV_per_u½Å": 0.0014, "coupling_taken_at": "v_N–H_i(+1)", "Sommerfeld_factor_at_300_K": 1.0, "coefficient_at_300_K_cm³_per_s": 1.1e-10, "cross_section_cm²": {"150 K": 1.2e-17, "450 K": 8.9e-18}, "its_activation_energy_near_300_K_eV": -0.01}}, "agreement_between_methods": {"the_level_lies": {"in the gap's lower half": "HSE06, DD-r²SCAN, HISS and r²SCAN"}, "the_lower_barrier_on_the_curves_is": {"the hole's": "HSE06, DD-r²SCAN, HISS and r²SCAN"}, "the_electron's_capture_is": {"inverted": "HSE06, DD-r²SCAN, HISS and r²SCAN"}, "the_hole's_capture_is": {"inverted": "HSE06, DD-r²SCAN, HISS and r²SCAN"}, "range_of_λ_among_the_hybrids_as_percent_of_its_mean": 11}, "atoms_in_HSE06": {"orbital_that_takes_the_carrier": "By Löwdin's projections at x = 0.5 and one k-point, which can make like atoms differ, it has 23% on Si2 (mostly p), 22% on Si3 (mostly p), 11% on Si1 (mostly p) and 9% on N5 (mostly p), and 1% on the half of the atoms that is furthest from the defect.", "bonds_and_near_distances_that_change_most_Å_from_+1_to_0": ["Si2–Si3 3.105 → 2.564", "Si1–H1 1.536 → 1.422", "Si2–N2 1.725 → 1.828", "N4–Si3 1.711 → 1.775", "N3–Si3 1.711 → 1.775", "Si2–N6 1.705 → 1.752", "Si2–N7 1.705 → 1.752", "Si1–Si3 3.352 → 3.329"], "shortest_distances_between_a_vacancy's_neighbours_Å": ["Si–Si 3.10 → 2.56 (3.00 in the perfect crystal)", "Si–Si 3.35 → 3.33 (3.00 in the perfect crystal)", "Si–Si 3.37 → 3.35 (3.00 in the perfect crystal)"], "columns": "atom | place at x = 0, in Å from the defect's middle | move to x = 1, in Å | moments at x = 0 and 1, in μB | Bader charges likewise", "nearest_atoms": ["H1 | -0.19 0.12 0.00 | -0.22 0.10 0.00 | 0.07 0.00 | -0.73 -0.77", "Si1 | -1.41 1.05 0.00 | -0.11 0.06 0.00 | 0.14 0.00 | 3.06 3.10", "Si2 | 1.92 0.53 0.00 | -0.18 -0.22 0.00 | 0.21 0.00 | 2.73 2.37", "Si3 | 0.06 -1.96 0.00 | 0.14 0.22 0.00 | 0.19 0.00 | 2.75 2.41", "N1 | -2.70 -0.06 0.00 | -0.10 0.06 0.00 | 0.03 0.00 | -2.39 -2.41", "N2 | 1.55 2.22 0.00 | -0.06 -0.09 0.00 | 0.01 0.00 | -2.36 -2.34", "N3 | -0.81 -2.31 -1.43 | 0.03 0.07 0.03 | 0.01 0.00 | -2.38 -2.37", "N4 | -0.81 -2.31 1.43 | 0.03 0.07 -0.03 | 0.01 0.00 | -2.38 -2.37", "N5 | 1.62 -2.62 0.00 | 0.01 -0.09 0.00 | 0.08 0.00 | -2.39 -2.40", "N6 | 2.66 0.10 1.47 | -0.01 -0.03 0.00 | 0.04 0.00 | -2.38 -2.39", "N7 | 2.66 0.10 -1.47 | -0.01 -0.03 0.00 | 0.04 0.00 | -2.38 -2.39"]}, "curves_in_HSE06": {"columns": "x | Q in u½Å | the cell's energy in eV above its own minimum, of v_N–H_i(+1) | of v_N–H_i(0). Brackets mark a point that the curve leaves out, as one charge's electrons are changing their state there or before it, and a dash one that wasn't obtained.", "points": ["-2.09 | -5.50 | 3.461 | –", "-1.23 | -3.23 | 1.304 | (4.722)", "-0.79 | -2.07 | 0.586 | 3.412", "-0.36 | -0.95 | 0.129 | 2.216", "0.00 | 0.00 | 0.000 | 1.323", "0.25 | 0.66 | 0.066 | 0.803", "0.50 | 1.32 | 0.271 | 0.386", "0.75 | 1.97 | 0.627 | 0.105", "1.00 | 2.63 | 1.148 | 0.000", "1.29 | 3.41 | 1.983 | 0.179", "1.76 | 4.63 | – | 1.440", "1.98 | 5.20 | – | 2.650"]}, "host_crystal": {"primitive_cell_Å": ["0.0000 0.0000 -2.9061", "3.8027 -6.5865 0.0000", "-7.6055 0.0000 0.0000"], "supercell_matrix": [[0, 2, 1], [0, 1, -1], [-4, -1, 0]], "nearest_image_Å": 13.2, "means_over_directions_in_r²SCAN": {"optical_permittivity": 4.02, "static_permittivity": 7.75, "mean_longitudinal_optical_phonon_meV": 130}, "masses_of_one_band_and_valley_in_HSE06": {"electron": {"density_of_states": 0.71, "harmonic_mean": 0.47}, "hole": {"density_of_states": 1.0, "harmonic_mean": 0.96}}}, "notes_on_the_results": {"notes_with_values_in_HSE06_unless_they_name_another_method": ["v_N–H_i(+1) is never the lowest charge (a negative U), by at least 0.63 eV: +2 and 0 are equal at 1.65 eV from the valence band's edge.", "This v_N–H_i(0) lies 0.76 eV above the lowest that was found at that charge, and so is metastable. The level between the two charges' lowest states is at 1.02 eV from the valence band's edge.", "At the other charge's structure v_N–H_i(0) has a lower electronic state than the one whose values are given: by 0.14 eV in DD-r²SCAN (net spin 0 μB), 0.10 eV in HISS (net spin 0 μB) and 0.05 eV in r²SCAN (net spin 0 μB)."]}, "run_times": ["HSE06 relaxation and search for lower electronic states in our DFT code, 4 runs (168 atoms): 16 to 22 s each on one H100.", "HSE06 in our DFT code: both charges' relaxations, the points of both curves, and the searches for lower electronic states (168 atoms): 141 s on one H100.", "HSE06 relaxation of the perfect supercell, and band edges in the primitive cell, in our DFT code (168 atoms): 27 s on one H200.", "HSE06 electron–phonon couplings with the band edges in our DFT code (168 atoms): 102 s on one H100.", "DD-r²SCAN in our DFT code: both charges' relaxations, the points of both curves, and the searches for lower electronic states (168 atoms): 165 s on one H100.", "DD-r²SCAN relaxation of the perfect supercell, and band edges in the primitive cell, in our DFT code (168 atoms): 17 s on one H200.", "HISS in our DFT code: both charges' relaxations, the points of both curves, and the searches for lower electronic states (168 atoms): 174 s on one H100.", "HISS relaxation of the perfect supercell, and band edges in the primitive cell, in our DFT code (168 atoms): 37 s on one H200.", "r²SCAN in our DFT code: both charges' relaxations, the points of both curves, and the searches for lower electronic states (168 atoms): 625 s on 32 vCPUs (AMD EPYC 9755).", "r²SCAN relaxation of the perfect supercell, and band edges in the primitive cell, in our DFT code (168 atoms): 12 s on 32 vCPUs (AMD EPYC)."]}